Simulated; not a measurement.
{"formula": "Ru2MnGa", "space_group": "Fm-3m", "property": "formation and cohesive energy", "units": {"formation energy": "eV per atom", "cohesive energy": "eV per atom"}, "notes": ["These energies are for 0 K, without zero-point motion, and without spin–orbit coupling unless their method names it.", "The starting structure is a calculated one from the Materials Cloud three-dimensional crystals database, as copied in the data set Massive Atomic Diversity, with 4 atoms in the primitive cell.", "Each ground state has the lowest of a few collinear magnetic orders, which needn't be the real crystal's.", "A method without structure_from relaxed the crystal itself. Its time sums all of its runs on this crystal, with any search of magnetic orders. A method with structure_from starts from that ground state, whose runs its time leaves out, and so does one with relaxed_again_from, which then relaxes the crystal by its own method. Runs on elements and free atoms, which many crystals share, are mostly left out too. Machines differ, so like runs' times can differ severalfold. K-points are counted before symmetry."], "calculated": {"learned potentials": [{"method": "MACE-MPA-0 (a learned potential that was trained on PBE), at its own relaxed structure and not DFT's", "program": "UPET 0.3.1; MACE 0.3.16; ASE 3.30", "values": {"formation energy": -0.251}, "vCPU_hours": 0.3, "longest_run": "The learned potentials MACE-MPA-0, PET-MAD, PET-OMat and PET-OMATPES, relaxation in each (12 atoms): 30 s on 4 vCPUs (AMD EPYC)", "time_is_shared_with": ["PET-OMATPES", "PET-OMat"]}, {"method": "PET-OMat (a learned potential that was trained on PBE), at its own relaxed structure and not DFT's", "program": "UPET 0.3.1; MACE 0.3.16; ASE 3.30", "values": {"formation energy": -0.226}, "vCPU_hours": 0.3, "longest_run": "The learned potentials MACE-MPA-0, PET-MAD, PET-OMat and PET-OMATPES, relaxation in each (12 atoms): 30 s on 4 vCPUs (AMD EPYC)", "time_is_shared_with": ["PET-OMATPES", "MACE-MPA-0"]}, {"method": "PET-OMATPES (a learned potential that was trained on r²SCAN), at its own relaxed structure and not DFT's", "program": "UPET 0.3.1; MACE 0.3.16; ASE 3.30", "notes": ["In our tests against r²SCAN, PET-OMATPES's formation energies were typically 0.05 eV too low for each Mn (with a scatter of 0.07)."], "values": {"formation energy": -0.354}, "vCPU_hours": 0.3, "longest_run": "The learned potentials MACE-MPA-0, PET-MAD, PET-OMat and PET-OMATPES, relaxation in each (12 atoms): 30 s on 4 vCPUs (AMD EPYC)", "time_is_shared_with": ["PET-OMat", "MACE-MPA-0"]}], "the local density approximation": [{"method": "LDA", "program": "our DFT code", "notes": ["Its PAW files were made for PBE, and in tests two programs' LDA formation energies typically differed by 0.01 eV per atom, and by 0.02 in oxides."], "values": {"formation energy": -0.17}, "magnetic_order": "antiferromagnetic", "vCPU_hours": 0.26, "longest_run": "Our DFT code, LDA single point (16 atoms, 216 k-points, spin-polarised, light settings): 31 s on 4 vCPUs (Intel Xeon)"}], "GGAs": [{"method": "AM05", "program": "VASP 6.6.1", "values": {"formation energy": -0.235}, "magnetic_order": "antiferromagnetic", "notes_on_the_results": {"notes": ["Its formation energy is from hcp Ru (space group P6_3/mmc), fcc Mn (space group Fm-3m, not its usual form) and α-Ga (space group Cmce)."]}}, {"method": "BLYP", "program": "our DFT code", "values": {"formation energy": -0.181}, "magnetic_order": "antiferromagnetic", "vCPU_hours": 0.31, "longest_run": "Our DFT code, BLYP relaxation (4 atoms, 16×16×16 k-mesh, spin-polarised, 4 steps): 45 s on 4 vCPUs (Intel Xeon)"}, {"method": "PBE", "program": "VASP 6.6.1", "values": {"formation energy": -0.239}, "magnetic_order": "antiferromagnetic"}, {"method": "PBE", "program": "our DFT code", "values": {"formation energy": -0.241}, "magnetic_order": "antiferromagnetic", "vCPU_hours": 0.31, "longest_run": "Our DFT code, PBE single point (16 atoms, 216 k-points, spin-polarised, light settings): 46 s on 4 vCPUs (Intel Xeon)"}, {"method": "PBEsol", "program": "our DFT code", "values": {"formation energy": -0.222}, "magnetic_order": "antiferromagnetic", "vCPU_hours": 0.28, "longest_run": "Our DFT code, PBEsol single point (16 atoms, 216 k-points, spin-polarised, light settings): 34 s on 4 vCPUs (Intel Xeon)"}, {"method": "PBEsol", "program": "VASP 6.6.1", "values": {"formation energy": -0.219}, "magnetic_order": "antiferromagnetic"}, {"method": "revPBE", "program": "our DFT code", "values": {"formation energy": -0.254}, "magnetic_order": "antiferromagnetic", "vCPU_hours": 0.23, "longest_run": "Our DFT code, revPBE single point (8 atoms, 864 k-points, spin-polarised): 35 s on 4 vCPUs (Intel Xeon)"}, {"method": "RPBE", "program": "our DFT code", "values": {"formation energy": -0.259}, "magnetic_order": "antiferromagnetic", "vCPU_hours": 0.26, "longest_run": "Our DFT code, RPBE single point (8 atoms, 864 k-points, spin-polarised): 35 s on 4 vCPUs (Intel Xeon)"}], "GGAs with dispersion forces": [{"method": "BEEF-vdW", "program": "VASP 6.6.1", "values": {"formation energy": -0.273}, "magnetic_order": "antiferromagnetic"}, {"method": "optB86b-vdW", "program": "VASP 6.6.1", "values": {"formation energy": -0.236}, "magnetic_order": "antiferromagnetic"}, {"method": "optB88-vdW", "program": "VASP 6.6.1", "values": {"formation energy": -0.223}, "magnetic_order": "antiferromagnetic"}, {"method": "PBE+D3", "program": "our DFT code", "values": {"formation energy": -0.273}, "magnetic_order": "antiferromagnetic", "vCPU_hours": 0.2, "longest_run": "Our DFT code, PBE+D3 single point (8 atoms, 432 k-points, spin-polarised, light settings): 21 s on 4 vCPUs (Intel Xeon)"}, {"method": "rev-vdW-DF2", "program": "VASP 6.6.1", "values": {"formation energy": -0.225}, "magnetic_order": "antiferromagnetic"}, {"method": "revPBE+D3", "program": "our DFT code", "values": {"formation energy": -0.297}, "magnetic_order": "antiferromagnetic", "vCPU_hours": 0.23, "longest_run": "Our DFT code, revPBE+D3 single point (8 atoms, 864 k-points, spin-polarised): 29 s on 4 vCPUs (Intel Xeon)"}, {"method": "rVV10", "program": "VASP 6.6.1", "values": {"formation energy": -0.221}, "magnetic_order": "antiferromagnetic"}, {"method": "vdW-DF-cx", "program": "VASP 6.6.1", "values": {"formation energy": -0.239}, "magnetic_order": "antiferromagnetic", "notes_on_the_results": {"notes": ["Its formation energy is from hcp Ru (space group P6_3/mmc), antiferromagnetic fcc Mn (space group Fm-3m, not its usual form) and α-Ga (space group Cmce)."]}}, {"method": "vdW-DF2", "program": "VASP 6.6.1", "values": {"formation energy": -0.159}, "magnetic_order": "antiferromagnetic"}, {"method": "vdW-DF3-opt2", "program": "VASP 6.6.1", "values": {"formation energy": -0.222}, "magnetic_order": "antiferromagnetic", "notes_on_the_results": {"notes": ["Its formation energy is from hcp Ru (space group P6_3/mmc), antiferromagnetic fcc Mn (space group Fm-3m, not its usual form) and α-Ga (space group Cmce)."]}}, {"method": "BEEF-vdW, with its ensemble's spread", "program": "VASP 6.6.1", "relaxed_again_from": "r²SCAN", "magnetic_order_of_its_ground_state": "antiferromagnetic", "uncertainty_of_the_calculation": {"formation energy": 0.08}, "values": {"formation energy": -0.273}}], "meta-GGAs": [{"method": "LAK", "program": "VASP 6.6.1", "values": {"formation energy": -0.335}, "magnetic_order": "antiferromagnetic"}, {"method": "MS2", "program": "VASP 6.6.1", "notes": ["In our tests on magnetic metals, MS2's runs in VASP on one structure settled in states up to 0.17 eV per atom apart."], "values": {"formation energy": -0.39}, "magnetic_order": "antiferromagnetic", "notes_on_the_results": {"notes": ["Its formation energy is from hcp Ru (space group P6_3/mmc), antiferromagnetic distorted δ-Mn (space group I4/mmm, not its usual form) and α-Ga (space group Cmce)."]}}, {"method": "OFR2", "program": "VASP 6.6.1", "notes": ["In our tests this functional took one or more elements, which it isn't run on, to energies that seem too low by over 0.1 eV per atom. A compound could do the same."], "values": {"formation energy": -0.29}, "magnetic_order": "antiferromagnetic"}, {"method": "revTPSS", "program": "VASP 6.6.1", "notes": ["In our tests this functional took one or more elements, which it isn't run on, to energies that seem too low by over 0.1 eV per atom. A compound could do the same."], "values": {"formation energy": -0.328}, "magnetic_order": "antiferromagnetic"}, {"method": "r²SCAN", "program": "our DFT code", "values": {"formation energy": -0.337, "cohesive energy": 5.0}, "magnetic_order": "antiferromagnetic", "vCPU_hours": 0.32, "longest_run": "Our DFT code, r²SCAN single point (16 atoms, 216 k-points, spin-polarised, light settings): 40 s on 4 vCPUs (Intel Xeon)", "notes_on_the_results": {"notes": ["Its formation energy is from hcp Ru (space group P6_3/mmc), antiferromagnetic δ-Mn (space group Im-3m, lower in r²SCAN than its usual form) and α-Ga (space group Cmce)."]}}, {"method": "r²SCAN", "program": "VASP 6.6.1", "values": {"formation energy": -0.333, "cohesive energy": 4.99}, "magnetic_order": "antiferromagnetic", "notes_on_the_results": {"notes": ["Its formation energy is from hcp Ru (space group P6_3/mmc), antiferromagnetic δ-Mn (space group Im-3m, lower in r²SCAN than its usual form) and α-Ga (space group Cmce)."]}}, {"method": "r²SCAN", "program": "ABINIT 10.8.3", "values": {"formation energy": -0.335}, "magnetic_order": "antiferromagnetic", "notes_on_the_results": {"notes": ["Its formation energy is from hcp Ru (space group P6_3/mmc), antiferromagnetic δ-Mn (space group Im-3m, lower in r²SCAN than its usual form) and α-Ga (space group Cmce)."]}}, {"method": "r²SCAN+D3", "program": "our DFT code", "values": {"formation energy": -0.355}, "magnetic_order": "antiferromagnetic", "vCPU_hours": 0.28, "longest_run": "Our DFT code, r²SCAN+D3 single point (8 atoms, 432 k-points, spin-polarised, light settings): 38 s on 4 vCPUs (Intel Xeon)"}, {"method": "r²SCAN+D4", "program": "our DFT code", "values": {"formation energy": -0.352}, "magnetic_order": "antiferromagnetic", "vCPU_hours": 0.33, "longest_run": "Our DFT code, r²SCAN+D4 single point (16 atoms, 216 k-points, spin-polarised, light settings): 57 s on 4 vCPUs (Intel Xeon)"}, {"method": "r²SCAN+rVV10", "program": "our DFT code", "values": {"formation energy": -0.348, "cohesive energy": 5.32}, "magnetic_order": "antiferromagnetic", "vCPU_hours": 0.34, "longest_run": "Our DFT code, r²SCAN+rVV10 single point (8 atoms, 432 k-points, spin-polarised, light settings): 38 s on 4 vCPUs (Intel Xeon)", "notes_on_the_results": {"notes": ["Its formation energy is from hcp Ru (space group P6_3/mmc), antiferromagnetic δ-Mn (space group Im-3m, lower in r²SCAN+rVV10 than its usual form) and α-Ga (space group Cmce)."]}}, {"method": "SCAN", "program": "VASP 6.6.1", "values": {"formation energy": -0.339}, "magnetic_order": "antiferromagnetic"}], "hybrid functionals": [{"method": "B3LYP", "program": "our DFT code", "values": {"formation energy": -0.306}, "magnetic_order": "antiferromagnetic, undecided", "vCPU_hours": 7.3, "longest_run": "Our DFT code, B3LYP relaxation (8 atoms, 256 k-points, spin-polarised, 5 steps): 10 min on 16 vCPUs (AMD EPYC)"}, {"method": "HSE06", "program": "our DFT code", "values": {"formation energy": -0.315}, "magnetic_order": "antiferromagnetic, undecided", "vCPU_hours": 4.5, "longest_run": "Our DFT code, HSE06 relaxation (8 atoms, 256 k-points, spin-polarised, 4 steps): 5.6 min on 16 vCPUs (AMD EPYC)"}, {"method": "HSEsol", "program": "our DFT code", "values": {"formation energy": -0.342}, "magnetic_order": "antiferromagnetic, undecided", "vCPU_hours": 6.0, "longest_run": "Our DFT code, HSEsol relaxation (8 atoms, 256 k-points, spin-polarised, 4 steps): 11 min on 16 vCPUs (Intel Xeon)"}, {"method": "PBE0", "program": "our DFT code", "values": {"formation energy": -0.343}, "magnetic_order": "antiferromagnetic, undecided", "vCPU_hours": 11, "longest_run": "Our DFT code, PBE0 single point (8 atoms, 256 k-points, spin-polarised): 16 min on 16 vCPUs (Intel Xeon)"}, {"method": "r²SCAN0", "program": "our DFT code", "values": {"formation energy": -0.347}, "magnetic_order": "antiferromagnetic, undecided", "vCPU_hours": 13, "longest_run": "Our DFT code, r²SCAN0 relaxation (8 atoms, 256 k-points, spin-polarised, 4 steps): 23 min on 16 vCPUs (Intel Xeon)"}, {"method": "r²SCANh", "program": "our DFT code", "values": {"formation energy": -0.338}, "magnetic_order": "antiferromagnetic, undecided", "vCPU_hours": 5.7, "longest_run": "Our DFT code, r²SCANh single point (8 atoms, 256 k-points, spin-polarised): 7.6 min on 16 vCPUs (Intel Xeon)"}], "the RPA": [{"method": "RPA", "program": "VASP 6.6.1", "structure_from": "r²SCAN", "magnetic_order_of_its_ground_state": "antiferromagnetic", "qualified_as": {"formation energy": "from α-Mn"}, "uncertainty_of_the_calculation": {"formation energy": 0.04, "cohesive energy": 0.14}, "notes": ["In our two tests on magnetic alloys the RPA was no surer than r²SCAN.", "The RPA's orbitals, r²SCAN's and not PBEsol's, were chosen here partly because they matched measured energies and volumes slightly better, in tests that may have included this crystal."], "values": {"formation energy": -0.3, "cohesive energy": 4.88}}]}, "without_a_value": [{"methods": ["PBE+U in our DFT code"], "why": "Our set-up doesn't run it: PBE+U's Hubbard U and elements' energies were fitted to oxides, and don't hold in an alloy."}, {"methods": ["r²SCAN-L in VASP"], "why": "Our set-up doesn't run it."}, {"methods": ["AFQMC on cohesion, on r²SCAN in our DFT code"], "why": "Our set-up doesn't run it: As it's set up here, AFQMC walks closed shells at one k-point, so it takes only an insulator without moments, and this crystal isn't one."}, {"methods": ["diffusion Monte Carlo on cohesion, on r²SCAN in our DFT code"], "why": "Our set-up doesn't run it: As it's set up here, diffusion Monte Carlo takes only an insulator without moments, and this crystal isn't one."}], "notes_on_the_results": {"notes_on_several_methods": [{"methods": ["BLYP", "PBE", "PBEsol", "revPBE", "RPBE", "BEEF-vdW"], "note": "Its formation energy is from hcp Ru (space group P6_3/mmc), α-Mn (space group I-43m, taken as ferrimagnetic, unlike the real metal) and α-Ga (space group Cmce)."}, {"methods": ["optB86b-vdW", "optB88-vdW", "PBE+D3", "rev-vdW-DF2", "revPBE+D3", "rVV10", "vdW-DF2", "OFR2", "revTPSS"], "note": "Its formation energy is from hcp Ru (space group P6_3/mmc), antiferromagnetic γ-Mn (space group I4/mmm, not its usual form) and α-Ga (space group Cmce)."}, {"methods": ["LAK", "r²SCAN+D3", "r²SCAN+D4", "SCAN", "B3LYP", "HSE06", "HSEsol", "PBE0", "r²SCAN0", "r²SCANh"], "note": "Its formation energy is from hcp Ru (space group P6_3/mmc), antiferromagnetic δ-Mn (space group Im-3m, not its usual form) and α-Ga (space group Cmce)."}]}}